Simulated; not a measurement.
{"formula": "Cu6MnTaSe8", "space_group": "F-43m", "property": "band gap and magnetic moments under pressure", "method": {"name": "r²SCAN, from cells of slightly less and more volume with the shape and atoms relaxed, at 0 K", "program": "dft", "known_error": "In our tests of r²SCAN on nine mostly stiff crystals without moments, the gap's dE/d ln V was on average 1.0 eV from the measured one and its dE/dP 7 meV per GPa, though a soft crystal's error per GPa can be many times that, and those tests say nothing of a magnet's slopes."}, "notes": ["The slopes leave out spin–orbit coupling, which can change them.", "The remaining notes are on the crystal's structure and ground state.", "r²SCAN can choose the wrong magnetic order, or give one to a crystal that really has none."], "caution": "Some of these results are doubtful; see the notes after them.", "structure": {"cell": {"a": 11.28}, "sites": [["Cu", "24f", 0.2487, 0, 0], ["Mn", "4a", 0, 0, 0], ["Ta", "4b", 0.5, 0.5, 0.5], ["Se", "16e", 0.1201, 0.1201, 0.1201], ["Se", "16e", 0.625, 0.625, 0.625]], "relaxed_in": "r²SCAN", "starting_structure": "a calculated one, made by putting other elements into a structure from the Materials Project or the Crystallography Open Database and relaxing it with the learned potential PET-OMat"}, "values": {"gap_slope_with_pressure_meV_per_GPa": -16.5, "gap_slope_with_log_volume_eV": 0.61, "least_direct_gap_slope_with_log_volume_eV": null, "log_moment_slope_with_log_volume": -0.11, "hydrostatic_bulk_modulus_GPa": 36.8}, "ground_state": {"method": "r²SCAN", "program": "dft", "energy_above_hull_meV_per_atom": 18, "band_gap_eV": 0.29, "band_gap_with_spin_orbit_eV": 0.25, "magnetic_order": "antiferromagnetic"}, "notes_on_the_results": {"notes": ["With 1% less and more volume (steps of 0.01 in ln V), and the shape and atoms relaxed, in the same magnetic order, the pressure changes by +0.38 and −0.36 GPa, which is a bulk modulus of 36.8 GPa.", "The r²SCAN gap changes by −6 meV when squeezed and by +6 meV when stretched, so dE/d ln V is 0.61 eV and dE/dP is −16.5 meV per GPa.", "The least direct gap is given no slope, since the cell folds the bands of a smaller one.", "The integral of the spin density's size, which is 0.27 μB per atom, changes by +0.11% when squeezed and by −0.12% when stretched, so d ln m/d ln V is −0.11.", "A slope of under 1 eV in the volume is within the method's error, so even its sign is unsure.", "The remaining notes are on the crystal's structure and ground state.", "The ground state's band edges weren't searched for again with spin–orbit coupling, so its gap with that may be too wide.", "Calculated moments can open a gap as narrow as this crystal's in one that is really a metal, as r²SCAN's do in TaSe₂, though a real gap may also be wider."]}, "run_times": {"this_property": ["r²SCAN relaxation in a fixed cell, 5 runs (32 atoms, 64 k-points, spin-polarised): from 59 s (1 step) to 2.1 min (4 steps) on 16 vCPUs (AMD EPYC), summing to 7.6 min.", "r²SCAN single point with band energies, 2 runs (32 atoms, 64 k-points, bands at 42 k-points, spin-polarised): 1.9 to 2.3 min each on 16 vCPUs (AMD EPYC).", "Together these used 3.2 vCPU-hours."]}}